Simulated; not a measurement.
{"formula": "HgInIBr4", "space_group": "C2/m", "property": "relaxed structure and formation energy", "method": {"name": "r²SCAN+rVV10", "program": "dft", "known_error": "On crystals of molecules or chains in our tests, it missed measured formation enthalpies by 0.07 eV per atom and volumes by 3% on average. Its competing phases and elements may have used any of our builds. Put on one zero, their energies agreed within 0.13 meV per atom in nine of ten, but about one magnetic run in fifty ended in another state."}, "notes": ["The values with spin–orbit coupling rest on a further run, with no atom moved. All the others leave it out.", "The hull is built from a list of measured and predicted phases of these elements, in the same method. Most of those were relaxed by a learned potential and then loosely by DFT, which in a few left the potential's cell as it was.", "A label such as Br1 counts that element's sites, in the structure's order.", "Our list of phases has no other structure of this formula, so none was compared.", "The gap of a halide in r²SCAN+rVV10 is typically 25 to 35% too narrow, by our tests.", "With spin–orbit coupling a gap in r²SCAN+rVV10 is usually too narrow, so it needn't be nearer the real one than the gap without."], "caution": "Some of these results are doubtful; see the notes after them.", "structure": {"cell": {"a": 15.865, "b": 7.534, "c": 10.282, "beta": 106.72}, "sites": [["Hg", "4i", 0.1082, 0, 0.1352], ["In", "4i", 0.2974, 0, 0.673], ["I", "4i", 0.0535, 0, 0.8307], ["Br", "4i", 0.1642, 0, 0.4722], ["Br", "4i", 0.4496, 0, 0.6619], ["Br", "8j", 0.2355, 0.2495, 0.1748]], "relaxed_in": "r²SCAN+rVV10", "before_relaxation": {"source": "a calculated one from the Alexandria database", "space_group": "C2/m", "cell": {"a": 16.434, "b": 7.824, "c": 11.346, "beta": 111.82}, "sites": [["Hg", "4i", 0.1149, 0, 0.1209], ["In", "4i", 0.295, 0, 0.6868], ["I", "4i", 0.0416, 0, 0.8411], ["Br", "4i", 0.1721, 0, 0.4747], ["Br", "4i", 0.4522, 0, 0.7161], ["Br", "8j", 0.2411, 0.2505, 0.1833]]}}, "values": {"formation_energy_eV_per_atom": -0.659, "energy_above_hull_meV_per_atom": 104, "cohesive_energy_eV_per_atom": 2.2, "band_gap_eV": 2.03, "gap_is_direct": true, "least_direct_gap_eV": 2.03, "density_g_per_cm3": 4.3, "volume_Å3_per_atom": 42.04, "magnetic_order": "none", "formation_energy_with_spin_orbit_eV_per_atom": -0.657, "band_gap_with_spin_orbit_eV": 1.92, "least_direct_gap_with_spin_orbit_eV": 1.92, "dimensions_of_bonding": 1, "is_polar": false, "nearest_neighbours_Å": {"In–Br": 2.45, "Hg–I": 2.69}, "neighbours": {"Hg": "2 I at 2.69 and 3.00 Å and 3 Br (2 at 2.70 and 1 at 3.32 Å)", "In": "4 Br (1 at 2.45, 1 at 2.49 and 2 at 2.60 Å) [InBr₄ tetrahedron, angles 93 to 125°]", "I": "2 Hg at 2.69 and 3.00 Å (82° apart)", "Br1": "1 In at 2.49 Å and 1 Hg at 3.32 Å (In–Br–Hg 141°)", "Br2": "1 In at 2.45 Å", "Br3": "1 In at 2.60 Å and 1 Hg at 2.70 Å (In–Br–Hg 109°)"}, "shortest_distances_of_other_pairs_Å": {"Hg–Hg": 3.75}, "lowest_mixture_of_other_formulas": [{"formula": "InBr3", "space_group": "C2/m", "share_of_atoms": 0.571, "formation_energy_eV_per_atom": -1.007, "structure_is_from": "the Materials Project"}, {"formula": "HgBr2", "space_group": "Cmc2_1", "share_of_atoms": 0.214, "formation_energy_eV_per_atom": -0.542, "structure_is_from": "the Materials Project"}, {"formula": "HgI2", "space_group": "Cmc2_1", "share_of_atoms": 0.214, "formation_energy_eV_per_atom": -0.332, "structure_is_from": "the Materials Project"}], "energy_above_that_mixture_meV_per_atom": 104}, "notes_on_the_results": {"notes": ["DFT reaches this structure both by itself and after a learned potential has taken the relaxation's first steps. No distortion of lower symmetry was looked for, except any that an order of spins or orbitals brings, so the crystal may be unstable against one.", "The crystal's relaxation moved far from the starting structure.", "Through its 2 I and 3 Br, Hg shares an edge with 1 Hg, and corners with 3 In. Through its 4 Br, In shares corners with 3 Hg.", "The strongest bonds, judged by their lengths, form chains, and the shortest contact between those is Hg–Br at 3.32 Å.", "The formation energy is relative to solid Hg, fcc In, solid I₂ and solid Br₂.", "No moments survive from a start with parallel spins.", "The band gap is direct, at Γ."]}, "run_times": {"relaxation_and_ground_state": ["The learned potential PET-MAD, first guess at the structure, which DFT may not use (14 atoms): 16 s on 4 vCPUs (AMD EPYC).", "r²SCAN+rVV10 single point, 3 runs (14 atoms): from 14 s (15 k-points) to 46 s (18 k-points, spin-polarised) on 4 vCPUs (Intel Xeon), summing to 1.8 min.", "r²SCAN+rVV10 relaxation, 4 runs (14 atoms): from 9 s (15 k-points, 4 steps) to 26 s (12 k-points, 10 steps) on 16 vCPUs (Intel Xeon), summing to 76 s.", "r²SCAN+rVV10 single point with band energies (14 atoms, 18 k-points, bands at 60 k-points): 20 s on 16 vCPUs (Intel Xeon).", "r²SCAN+rVV10 single point with band energies (14 atoms, 18 k-points, bands at 6 k-points): 38 s on 4 vCPUs (Intel Xeon).", "r²SCAN+rVV10+SOC single point with band energies, 2 runs (14 atoms, 15 k-points): 20 s (bands at 8 k-points) and 24 s (with a search for the band edges over many further k-points) on 16 vCPUs (Intel Xeon).", "Together these used 48 vCPU-minutes."]}}